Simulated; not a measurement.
{"formula": "CuSbAsO6", "space_group": "C2/c", "property": "infrared spectrum", "method": {"name": "r²SCAN, from the harmonic vibrations at Γ and the Born charges, with those charges from Berry phases, and with the electronic permittivity in HSE06", "program": "dft", "known_error": "In our tests of r²SCAN on 200 measured infrared and Raman lines of 41 crystals, half of the frequencies were within 1.6% and nine in ten within 7%, soft ones worst, but no intensity was compared with a measurement; none of those tests was on a magnet."}, "notes": ["In our tests HSE06's electronic permittivity was 5% below the measured one in MnO, and 7 to 25% below PBEsol+U's in four oxides.", "By symmetry, the optical modes are 11Ag + 13Bg, seen in Raman spectra alone; and 13Au + 14Bu, seen in infrared spectra alone.", "Only a few kinds of bond are examined in naming a mode's motion, so it may also stretch others.", "The magnetic order has less symmetry than the atoms, and the modes are averaged over its domains, so any splitting that it causes is left out.", "The lines are at their harmonic, transverse frequencies. Stability away from Γ wasn't calculated. Intensities are areas, averaged over directions and for a mole of the formula as it's written. A relative one has the largest as 100, and is null where symmetry forbids the line. Brackets give the direction of the field that is absorbed. Only the main shares of the kinetic energy are given.", "The values leave out spin–orbit coupling.", "The remaining notes are on the crystal's structure and ground state.", "r²SCAN can choose the wrong magnetic order, or give one to a crystal that really has none."], "caution": "The crystal's structure or ground state is in some doubt; see the notes after the results.", "values": {"infrared_active_lines": 27, "strongest_line_cm-1": 552, "its_intensity_km_per_mol": 1273, "total_intensity_km_per_mol": 6088, "highest_polar_longitudinal_frequency_cm-1": 752, "lines": [{"frequency_cm-1": 51, "symmetry": "Bg", "relative_intensity": null, "raman_active": true, "kinetic_energy": "Sb 45%, O 32%, As 24%"}, {"frequency_cm-1": 76, "symmetry": "Ag", "relative_intensity": null, "raman_active": true, "kinetic_energy": "Sb 42%, O 31%, As 27%"}, {"frequency_cm-1": 113, "symmetry": "Bu (⊥ b)", "relative_intensity": 2, "raman_active": false, "kinetic_energy": "Cu 92%"}, {"frequency_cm-1": 122, "symmetry": "Au (∥ b)", "relative_intensity": 2, "raman_active": false, "kinetic_energy": "Cu 89%"}, {"frequency_cm-1": 127, "symmetry": "Bg", "relative_intensity": null, "raman_active": true, "kinetic_energy": "Sb 88%"}, {"frequency_cm-1": 153, "symmetry": "Bu (⊥ b)", "relative_intensity": 2, "raman_active": false, "kinetic_energy": "Sb 45%, As 42%"}, {"frequency_cm-1": 165, "symmetry": "Au (∥ b)", "relative_intensity": 1, "raman_active": false, "kinetic_energy": "Cu 93%"}, {"frequency_cm-1": 170, "symmetry": "Bg", "relative_intensity": null, "raman_active": true, "kinetic_energy": "As 72%, O 28%"}, {"frequency_cm-1": 171, "symmetry": "Bu (⊥ b)", "relative_intensity": 10, "raman_active": false, "kinetic_energy": "Cu 79%"}, {"frequency_cm-1": 214, "symmetry": "Bu (⊥ b)", "relative_intensity": 8, "raman_active": false, "kinetic_energy": "Cu 72%, O 19%"}, {"frequency_cm-1": 231, "symmetry": "Au (∥ b)", "relative_intensity": 0, "raman_active": false, "kinetic_energy": "Cu 65%, O 30%"}, {"frequency_cm-1": 241, "symmetry": "Bu (⊥ b)", "relative_intensity": 2, "raman_active": false, "kinetic_energy": "O 90%"}, {"frequency_cm-1": 265, "symmetry": "Au (∥ b)", "relative_intensity": 2, "raman_active": false, "kinetic_energy": "O 65%, Cu 27%"}, {"frequency_cm-1": 277, "symmetry": "Ag", "relative_intensity": null, "raman_active": true, "kinetic_energy": "O 88%"}, {"frequency_cm-1": 284, "symmetry": "Bg", "relative_intensity": null, "raman_active": true, "kinetic_energy": "O 91%"}, {"frequency_cm-1": 309, "symmetry": "Bu (⊥ b)", "relative_intensity": 2, "raman_active": false, "kinetic_energy": "O 71%, As 16%"}, {"frequency_cm-1": 323, "symmetry": "Bg", "relative_intensity": null, "raman_active": true, "kinetic_energy": "O 82%"}, {"frequency_cm-1": 331, "symmetry": "Au (∥ b)", "relative_intensity": 39, "raman_active": false, "kinetic_energy": "O 51%, Sb 43%"}, {"frequency_cm-1": 340, "symmetry": "Ag", "relative_intensity": null, "raman_active": true, "kinetic_energy": "O 52%, Sb 41%"}, {"frequency_cm-1": 351, "symmetry": "Bu (⊥ b)", "relative_intensity": 38, "raman_active": false, "kinetic_energy": "O 82%"}, {"frequency_cm-1": 356, "symmetry": "Bg", "relative_intensity": null, "raman_active": true, "kinetic_energy": "O 81%, Sb 18%"}, {"frequency_cm-1": 368, "symmetry": "Bu (⊥ b)", "relative_intensity": 19, "raman_active": false, "kinetic_energy": "As 63%, Sb 16%"}, {"frequency_cm-1": 373, "symmetry": "Bg", "relative_intensity": null, "raman_active": true, "kinetic_energy": "As 62%, O 25%"}, {"frequency_cm-1": 384, "symmetry": "Au (∥ b)", "relative_intensity": 17, "raman_active": false, "kinetic_energy": "O 46%, As 44%"}, {"frequency_cm-1": 389, "symmetry": "Au (∥ b)", "relative_intensity": 0, "raman_active": false, "kinetic_energy": "O 98%"}, {"frequency_cm-1": 391, "symmetry": "Ag", "relative_intensity": null, "raman_active": true, "kinetic_energy": "O 56%, As 40%"}, {"frequency_cm-1": 408, "symmetry": "Ag", "relative_intensity": null, "raman_active": true, "kinetic_energy": "O 92%"}, {"frequency_cm-1": 490, "symmetry": "Bg", "relative_intensity": null, "raman_active": true, "kinetic_energy": "O 92%", "motion": "stretches As–O"}, {"frequency_cm-1": 502, "symmetry": "Ag", "relative_intensity": null, "raman_active": true, "kinetic_energy": "O 100%", "motion": "stretches As–O"}, {"frequency_cm-1": 512, "symmetry": "Bu (⊥ b)", "relative_intensity": 60, "raman_active": false, "kinetic_energy": "O 92%", "motion": "stretches As–O"}, {"frequency_cm-1": 513, "symmetry": "Au (∥ b)", "relative_intensity": 0, "raman_active": false, "kinetic_energy": "O 99%", "motion": "stretches As–O"}, {"frequency_cm-1": 534, "symmetry": "Bu (⊥ b)", "relative_intensity": 47, "raman_active": false, "kinetic_energy": "O 95%", "motion": "stretches As–O"}, {"frequency_cm-1": 538, "symmetry": "Bg", "relative_intensity": null, "raman_active": true, "kinetic_energy": "O 96%", "motion": "stretches As–O"}, {"frequency_cm-1": 552, "symmetry": "Au (∥ b)", "relative_intensity": 100, "raman_active": false, "kinetic_energy": "O 81%, As 17%", "motion": "stretches As–O"}, {"frequency_cm-1": 559, "symmetry": "Bg", "relative_intensity": null, "raman_active": true, "kinetic_energy": "O 99%"}, {"frequency_cm-1": 565, "symmetry": "Bu (⊥ b)", "relative_intensity": 77, "raman_active": false, "kinetic_energy": "O 75%, As 18%", "motion": "stretches As–O"}, {"frequency_cm-1": 581, "symmetry": "Ag", "relative_intensity": null, "raman_active": true, "kinetic_energy": "O 86%", "motion": "stretches As–O"}, {"frequency_cm-1": 591, "symmetry": "Ag", "relative_intensity": null, "raman_active": true, "kinetic_energy": "O 100%"}, {"frequency_cm-1": 592, "symmetry": "Bu (⊥ b)", "relative_intensity": 20, "raman_active": false, "kinetic_energy": "O 93%"}, {"frequency_cm-1": 606, "symmetry": "Au (∥ b)", "relative_intensity": 6, "raman_active": false, "kinetic_energy": "O 99%"}, {"frequency_cm-1": 621, "symmetry": "Bg", "relative_intensity": null, "raman_active": true, "kinetic_energy": "O 93%", "motion": "stretches As–O"}, {"frequency_cm-1": 644, "symmetry": "Bu (⊥ b)", "relative_intensity": 16, "raman_active": false, "kinetic_energy": "O 94%"}, {"frequency_cm-1": 667, "symmetry": "Ag", "relative_intensity": null, "raman_active": true, "kinetic_energy": "O 98%"}, {"frequency_cm-1": 671, "symmetry": "Au (∥ b)", "relative_intensity": 0, "raman_active": false, "kinetic_energy": "O 99%"}, {"frequency_cm-1": 689, "symmetry": "Ag", "relative_intensity": null, "raman_active": true, "kinetic_energy": "O 100%"}, {"frequency_cm-1": 695, "symmetry": "Ag", "relative_intensity": null, "raman_active": true, "kinetic_energy": "O 99%", "motion": "stretches As–O"}, {"frequency_cm-1": 698, "symmetry": "Au (∥ b)", "relative_intensity": 2, "raman_active": false, "kinetic_energy": "O 100%"}, {"frequency_cm-1": 707, "symmetry": "Au (∥ b)", "relative_intensity": 2, "raman_active": false, "kinetic_energy": "O 97%"}, {"frequency_cm-1": 707, "symmetry": "Bg", "relative_intensity": null, "raman_active": true, "kinetic_energy": "O 88%"}, {"frequency_cm-1": 714, "symmetry": "Bg", "relative_intensity": null, "raman_active": true, "kinetic_energy": "O 84%"}, {"frequency_cm-1": 719, "symmetry": "Bu (⊥ b)", "relative_intensity": 2, "raman_active": false, "kinetic_energy": "O 95%"}]}, "structure": {"cell": {"a": 4.913, "b": 8.832, "c": 9.001, "beta": 90.98}, "sites": [["Cu", "4a", 0, 0, 0], ["Sb", "4e", 0, 0.3048, 0.25], ["As", "4e", 0, 0.6349, 0.25], ["O", "8f", 0.1507, 0.482, 0.3631], ["O", "8f", 0.1675, 0.2213, 0.862], ["O", "8f", 0.1917, 0.1447, 0.37]], "relaxed_in": "r²SCAN", "starting_structure": "a calculated one from the Alexandria database"}, "ground_state": {"method": "r²SCAN", "program": "dft", "energy_above_hull_meV_per_atom": 62, "magnetic_order": "antiferromagnetic"}, "notes_on_the_results": {"notes": ["The Born charges, as means over directions and each element's atoms, are 2.41 for Cu, 4.60 for Sb, 4.55 for As and −1.93 for O. A line's dipole needn't follow from the mean Born charges, since their principal values run from 1.88 to 2.72 for Cu, from 3.51 to 5.50 for Sb, from 3.55 to 5.48 for As and from −2.59 to −1.11 for O.", "The remaining notes are on the crystal's structure and ground state.", "The crystal's relaxation began in space group P-31c with 18 atoms in the primitive cell, and didn't keep that symmetry.", "Against the structure on which the magnetic orders were first compared, the lowest one's relaxation strains the crystal by up to 2.1% and shifts atoms by up to 0.33 Å.", "Without a U, the gap in r²SCAN of a compound with moments on an open d shell can be several times too narrow."]}, "run_times": {"this_property": ["r²SCAN finite-difference Γ-point phonons with their ground state (18 atoms, 120 k-points, spin-polarised): 40 min on 16 vCPUs (Intel Xeon).", "r²SCAN single point with Berry-phase polarisation, 55 runs (18 atoms, 256 k-points, spin-polarised): 42 s to 4.1 min each on 16 vCPUs (Intel Xeon), summing to 65 min.", "HSE06 single point (18 atoms, 48 k-points, spin-polarised): 2.4 min on 16 vCPUs (Intel Xeon).", "HSE06 DFPT permittivity and Born charges with their ground state (18 atoms, 48 k-points, further k-points of its own for the field's response, spin-polarised): 9.8 min on 32 vCPUs (Intel Xeon).", "Together these used 34 vCPU-hours."]}}